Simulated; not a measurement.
{"formula": "LiVO2", "space_group": "R-3m", "property": "relaxed structure and ground state", "method": {"name": "r²SCAN+D3", "program": "dft", "in_general": "The crystal is relaxed with density functional theory in a plane-wave PAW code, using r²SCAN+D3, with spin. That is r²SCAN, a meta-GGA functional, with the D3(BJ) correction for dispersion forces. DFT starts from a learned potential's guess (PET-MAD or PET-OMat) where that lies near the starting structure, and from the starting structure too where the guess goes far. A few collinear magnetic orders are tried wherever a moment survives, and the relaxation keeps the starting symmetry unless such an order lowers it. All this is at 0 K, for perfectly ordered crystals, without zero-point energy, spin–orbit coupling or a Hubbard U. D3 adds an attraction between pairs of atoms, whose strength goes by their elements and their numbers of neighbours. It is used with Becke–Johnson damping and without its three-body term. D4 has one, but its pair terms differ too, since they depend on charges and have other fitted numbers. In the binding between layers, chains or molecules, that difference outweighed the triples in about half of 38 crystals that we compared. For some elements the pairs' strength can change abruptly with the number of neighbours, which put steps of up to 75 meV per atom in the energies of their measured crystals as we scaled the cells. Such steps turned up with Cr, Mn, Fe, Co, Ni, Ge, Mo, Tc, Ru, Pd, In, Sn, W, Re, Tl and Pb, though seldom with some of them."}, "caution": "Some of these results are doubtful; see the notes after them.", "structure": {"cell": {"a": 2.874, "c": 14.46}, "sites": [["Li", "3a", 0, 0, 0], ["V", "3b", 0, 0, 0.5], ["O", "6c", 0, 0, 0.2452]], "relaxed_in": "r²SCAN+D3", "starting_structure": "a calculated one from the Materials Project", "before_relaxation": {"space_group": "R-3m", "cell": {"a": 2.888, "c": 14.577}, "sites": [["Li", "3a", 0, 0, 0], ["V", "3b", 0, 0, 0.5], ["O", "6c", 0, 0, 0.2451]]}}, "values": {"volume_Å3_per_atom": 8.62, "density_g_per_cm3": 4.33, "formation_energy_eV_per_atom": -2.587, "band_gap_eV": 0.48, "least_direct_gap_eV": 0.67, "magnetic_order": "antiferromagnetic", "net_spin_moment_μB_per_formula_unit": 0.0, "largest_atomic_spin_moment_μB": 1.39}, "notes_on_the_results": {"notes": ["Relaxed LiVO₂: space group R-3m, 4 atoms in the primitive cell, 8.62 Å³ per atom, 4.33 g/cm³", "Neighbours: Li has 6 O at 2.09 Å [LiO₆ octahedron, angles 87 to 93°]. V has 6 O at 2.01 Å [VO₆ octahedron]. O has 3 V at 2.01 Å and 3 Li at 2.09 Å. The shortest Li–Li distance is 2.87 Å, V–V 2.87 Å and Li–V 2.93 Å.", "Formation energy: −2.587 eV per atom, from bcc Li (space group Im-3m), bcc V (space group Im-3m) and O₂ molecules.", "Magnetism: undecided, since the states that were compared may fill their orbitals differently. The results here are for the one that ends lowest, which is antiferromagnetic, with no net moment. Spins are opposed in 2/3 of the V–V pairs at 2.87 Å. The spins form alternating (012) layers, 2.4 Å apart. The moments within atomic spheres, whose radii are about 0.4 of each atom's shortest bond and so grow with it, are V ±1.39 μB.", "This is the lowest state found from ten collinear starts. On the structure relaxed from parallel spins, rougher runs with fewer k-points give the states these energies in meV per V, by the share of V–V pairs that are opposed: this order (2/3 at 2.90 Å, 2/3 at 5.03 Å and 2/3 at 5.07 Å), −60; 2/3 at 2.90 Å, 2/3 at 5.03 Å and half at 5.07 Å, −60; 2/3 at 2.90 Å, 2/3 at 5.03 Å and 1/3 at 5.07 Å, −59; 2/3 at 2.90 Å, 1/3 at 5.03 Å and 2/3 at 5.07 Å, −49; parallel, 0. With each relaxed and with the full k-points, this state lies 83 meV per V below parallel spins. The list leaves out further states, from −49 up.", "This order drops a symmetry axis through the V ions, whose partly filled d level can then take a filling of its orbitals that parallel spins may have missed. So its difference from parallel spins may not be a coupling of the spins and isn't counted as one, and the order is in doubt.", "This order strains the crystal by up to 1.0% and shifts atoms by up to 0.02 Å, which is averaged out in the structure above. Before that averaging, V has 6 O (4 at 1.99 and 2 at 2.05 Å).", "Band gap (r²SCAN+D3): 0.48 eV, indirect. The least direct gap is 0.67 eV. That is in the zone of the magnetic cell, which is twice as large as the crystal's primitive cell and folds its bands."], "on_the_method": {"caveats": ["This order drops a symmetry axis through the V ions, whose partly filled d level can then take a filling of its orbitals that parallel spins may have missed. So its difference from parallel spins may not be a coupling of the spins and isn't counted as one, and the order is in doubt."]}}, "run_times": {"this_calculation": ["r²SCAN+D3 single point, 15 runs: from 3 s (4 atoms, 432 k-points, light settings) to 8 s (8 atoms, 196 k-points, spin-polarised, light settings) on 4 vCPUs (AMD EPYC), summing to 76 s.", "r²SCAN+D3 single point, 5 runs (spin-polarised): from 4 s (8 atoms, 560 k-points) to 25 s (16 atoms, 400 k-points, light settings) on 16 vCPUs, summing to 50 s.", "r²SCAN+D3 relaxation (4 atoms, 500 k-points, spin-polarised, 7 steps): 5 s on 4 vCPUs (AMD EPYC).", "r²SCAN+D3 relaxation, 3 runs (spin-polarised): from 8 s (4 atoms, 6,912 k-points, 3 steps) to 16 s (8 atoms, 560 k-points, 7 steps) on 16 vCPUs, summing to 32 s.", "r²SCAN+D3 single point with band energies, 2 runs (8 atoms, 560 k-points, spin-polarised): 17 s (bands at 477 k-points) and 18 s (bands at 88 k-points) on 16 vCPUs (Intel Xeon).", "s-dftd3, D3 dispersion energies at several volumes (4 atoms): 2 s on 4 vCPUs (AMD EPYC).", "Together these used 37 vCPU-minutes."]}}